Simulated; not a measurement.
{"formula": "Cs3TlAs2", "space_group": "Ibam", "property": "relaxed structure and formation energy", "method": {"name": "r²SCAN+rVV10", "program": "dft"}, "notes": ["A learned potential took the relaxation's first steps, and DFT finished it. No distortion of lower symmetry was looked for, except any that an order of spins or orbitals brings, so the crystal may be unstable against one.", "The values with spin–orbit coupling rest on a further run, with no atom moved. All the others leave it out.", "The hull is built from a list of measured and predicted phases of these elements, in the same method. Most of those were relaxed by a learned potential and then loosely by DFT, which in a few left the potential's cell as it was.", "Without spin–orbit coupling, which lowers free atoms of Tl, Pb, Bi and Po, the cohesive energy is too high.", "A label such as Cs1 counts that element's sites, in the structure's order.", "The formation energy is relative to bcc Cs, hcp Tl and grey As.", "Our list of phases has no other structure of this formula, so none was compared.", "Without spin–orbit coupling, a narrow gap in r²SCAN+rVV10 of a compound of Sb, Te, Hg or Tl can be too wide as well as too narrow."], "caution": "Some of these results are doubtful; see the notes after them.", "structure": {"cell": {"a": 8.373, "b": 15.733, "c": 7.329}, "sites": [["Cs", "4a", 0, 0, 0.25], ["Cs", "8j", 0.2197, 0.3257, 0], ["Tl", "4b", 0.5, 0, 0.25], ["As", "8j", 0.1799, 0.5959, 0]], "relaxed_in": "r²SCAN+rVV10", "before_relaxation": {"source": "a calculated one from the Alexandria database", "space_group": "Ibam", "cell": {"a": 8.645, "b": 16.027, "c": 7.531}, "sites": [["Cs", "4a", 0, 0, 0.25], ["Cs", "8j", 0.2007, 0.3224, 0], ["Tl", "4b", 0.5, 0, 0.25], ["As", "8j", 0.1815, 0.5929, 0]]}}, "values": {"formation_energy_eV_per_atom": -0.495, "energy_above_hull_meV_per_atom": 30, "cohesive_energy_eV_per_atom": 2.3, "band_gap_eV": 0.66, "gap_is_direct": false, "least_direct_gap_eV": 0.71, "density_g_per_cm3": 5.18, "volume_Å3_per_atom": 40.23, "magnetic_order": "none", "formation_energy_with_spin_orbit_eV_per_atom": -0.498, "band_gap_with_spin_orbit_eV": 0.64, "least_direct_gap_with_spin_orbit_eV": 0.72, "dimensions_of_bonding": 3, "is_polar": false, "nearest_neighbours_Å": {"Tl–As": 2.81, "Cs–As": 3.57}, "neighbours": {"Cs1": "4 As at 3.58 Å [CsAs₄, with angles of 83, 118 and 130°]", "Cs2": "4 As (1 at 3.57, 1 at 3.71 and 2 at 3.88 Å) and 2 Tl at 3.78 Å [CsAs₄, with angles of 79, 109, 123 and 142°; 1 more As at 4.26 Å]", "Tl": "4 As at 2.81 Å [TlAs₄ tetrahedron, angles 99 to 115°]", "As": "2 Tl at 2.81 Å (81° apart) and 6 Cs at 3.57 to 3.88 Å"}, "shortest_distances_of_other_pairs_Å": {"Cs–Cs": 3.66, "Tl–Tl": 3.66}, "lowest_mixture_of_other_formulas": [{"formula": "Cs2TlAs", "space_group": "P2_1/m", "share_of_atoms": 0.476, "formation_energy_eV_per_atom": -0.475, "structure_is_by_analogy": true}, {"formula": "Cs5As4", "space_group": "C2/m", "share_of_atoms": 0.429, "formation_energy_eV_per_atom": -0.624, "structure_is_by_analogy": true}, {"formula": "CsTl2As", "space_group": "P2_1/m", "share_of_atoms": 0.095, "formation_energy_eV_per_atom": -0.328, "structure_is_by_analogy": true}], "energy_above_that_mixture_meV_per_atom": 30}, "notes_on_the_results": {"notes": ["With a gap as narrow as this crystal's, r²SCAN+rVV10 can put the wrong valley lowest, as it does in Ge.", "Through its 4 As, Tl shares edges with 2 Tl. That count leaves out Cs.", "The relaxed crystal is itself among the listed phases, one from Alexandria.", "No moments survive from a start with parallel spins.", "The band gap is indirect, from a point near k = (0, 0.61, 0) to Γ. At their nearest, the two edges' k-points lie 0.24 Å⁻¹ apart. The least direct gap lies at Γ. Here k is in the reciprocal axes of the conventional cell."], "on_the_method": {"known_error": "On compounds with a large volume per atom in our tests, it missed measured formation enthalpies by 0.06 eV per atom and volumes by 1.7% on average. Its competing phases and elements may have used any of our builds. Put on one zero, their energies agreed within 0.13 meV per atom in nine of ten, but about one magnetic run in fifty ended in another state."}}, "run_times": {"relaxation_and_ground_state": ["The learned potential PET-MAD, first guess at the structure, which DFT may not use (12 atoms): 9 s on 4 vCPUs (AMD EPYC).", "r²SCAN+rVV10 single point, 2 runs (12 atoms): 16 s (32 k-points) and 35 s (3×3×3 k-mesh, spin-polarised) on 4 vCPUs (Intel Xeon).", "r²SCAN+rVV10 relaxation, 2 runs (12 atoms): 12 s (75 k-points, 2 steps) and 21 s (48 k-points, 7 steps) on 16 vCPUs (Intel Xeon).", "r²SCAN+rVV10 single point with band energies, 3 runs (12 atoms, 48 k-points): from 7 s (bands at 15 k-points) to 21 s (bands at 63 k-points) on 16 vCPUs (Intel Xeon), summing to 40 s.", "r²SCAN+rVV10+SOC single point with band energies (12 atoms, 32 k-points, bands at 12 k-points): 26 s on 16 vCPUs (Intel Xeon).", "Together these used 30 vCPU-minutes."]}}